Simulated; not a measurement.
{"formula": "RbTiIO6", "space_group": "P312", "property": "relaxed structure and formation energy", "method": {"name": "r²SCAN", "program": "dft", "known_error": "On oxides and halides in our tests, it missed measured formation enthalpies by 0.07 eV per atom and volumes by 1% on average. Its competing phases and elements may have used any of our builds. Put on one zero, their energies agreed within 0.13 meV per atom in nine of ten, but about one magnetic run in fifty ended in another state."}, "notes": ["A learned potential took the relaxation's first steps, and DFT finished it. No distortion of lower symmetry was looked for, except any that an order of spins or orbitals brings, so the crystal may be unstable against one.", "The values with spin–orbit coupling rest on a further run, with no atom moved. All the others leave it out.", "The hull is built from a list of measured and predicted phases of these elements, in the same method. Most of those were relaxed by a learned potential and then loosely by DFT, which in a few left the potential's cell as it was.", "In our tests the cohesive energies of 22 transition metals missed by 0.4 eV per atom on average, and a compound carries its elements' errors in proportion.", "Our list of phases has no other structure of this formula, so none was compared.", "The gap in r²SCAN is typically 20 to 30% too narrow, by our tests."], "values": {"formation_energy_eV_per_atom": -1.649, "energy_above_hull_meV_per_atom": 22, "cohesive_energy_eV_per_atom": 4.29, "band_gap_eV": 2.56, "gap_is_direct": false, "least_direct_gap_eV": 2.67, "density_g_per_cm3": 4.03, "volume_Å3_per_atom": 16.3, "magnetic_order": "none", "formation_energy_with_spin_orbit_eV_per_atom": -1.639, "band_gap_with_spin_orbit_eV": 2.57, "least_direct_gap_with_spin_orbit_eV": 2.67, "dimensions_of_bonding": 3, "is_polar": false, "nearest_neighbours_Å": {"I–O": 1.89, "Ti–O": 1.97, "Rb–O": 2.9}, "neighbours": {"Rb": "6 O at 2.90 Å", "Ti": "6 O at 1.97 Å [TiO₆ octahedron, angles 76 to 99°]", "I": "6 O at 1.89 Å [IO₆ octahedron, angles 81 to 99°]", "O": "1 I at 1.89 Å, 1 Ti at 1.97 Å (I–O–Ti 102°) and 1 Rb at 2.90 Å"}, "lowest_mixture_of_other_formulas": [{"formula": "RbIO3", "space_group": "R3m", "share_of_atoms": 0.556, "formation_energy_eV_per_atom": -1.006, "structure_is_from": "the Materials Project"}, {"formula": "TiO2", "space_group": "I4_1/amd", "share_of_atoms": 0.333, "formation_energy_eV_per_atom": -3.326, "structure_is_from": "the Materials Project"}, {"formula": "O2", "space_group": "C2/m", "share_of_atoms": 0.111, "formation_energy_eV_per_atom": -0.028, "structure_is_from": "the Materials Project"}], "energy_above_that_mixture_meV_per_atom": 22}, "structure": {"cell": {"a": 5.178, "c": 6.319}, "sites": [["Rb", "1a", 0, 0, 0], ["Ti", "1d", "1/3", "2/3", 0.5], ["I", "1f", "2/3", "1/3", 0.5], ["O", "6l", 0.3944, 0.0123, 0.6699]], "relaxed_in": "r²SCAN", "before_relaxation": {"source": "a calculated one, made by putting other elements into a structure from the Materials Project or the Crystallography Open Database and relaxing it with the learned potential PET-OMat", "space_group": "P312", "cell": {"a": 5.239, "c": 6.472}, "sites": [["Rb", "1a", 0, 0, 0], ["Ti", "1d", "1/3", "2/3", 0.5], ["I", "1f", "2/3", "1/3", 0.5], ["O", "6l", 0.3968, 0.0107, 0.6692]]}}, "notes_on_the_results": {"notes": ["Through its 6 O, Ti shares edges with 3 I. Through its 6 O, I shares edges with 3 Ti. That count leaves out Rb.", "The formation energy is relative to bcc Rb, ω-Ti (lower in r²SCAN than its usual form), solid I₂ and O₂ molecules.", "The TiO₂ in the mixture lies 14 meV per atom below its usual form, which is in space group P4_2/mnm (COD 9001681).", "No moments survive from a start with parallel spins.", "The band gap is indirect, from L to Γ. The least direct gap lies at Γ."]}, "run_times": {"relaxation_and_ground_state": ["r²SCAN single point, 3 runs (9 atoms): from 7 s (4×4×4 k-mesh) to 20 s (294 k-points) on 4 vCPUs (Intel Xeon), summing to 37 s.", "r²SCAN relaxation (9 atoms, 81 k-points, 6 steps): 13 s on 4 vCPUs (Intel Xeon).", "r²SCAN single point with band energies, 2 runs (9 atoms, 81 k-points): 10 s (bands at 29 k-points) and 24 s (bands at 67 k-points) on 4 vCPUs (Intel Xeon).", "r²SCAN+SOC single point with band energies (9 atoms, 4×4×4 k-mesh, bands at 8 k-points): 31 s on 4 vCPUs (Intel Xeon).", "Together these used 7.7 vCPU-minutes."]}}